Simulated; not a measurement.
{"formula": "Ba2PtZrO6", "space_group": "Fm-3m", "property": "point defect", "of": {"defect": "Pt on Zr's site"}, "method": {"name": "r²SCAN supercell at one k-point, searched from several starting structures in PBEsol, corrected for its size, and set against HSE06's band edges", "program": "VASP 6.6.1, with our DFT code for the band edges and the permittivity, and pydefect 0.10.1 for the correction"}, "notes": ["Where Pt has a partly filled d or f shell, its levels are less sure, since r²SCAN misplaces such a shell. This method has missed carriers that trap themselves on low-spin Co in its oxides, so it may miss one on Pt here, and a level near a band edge may in truth be deeper.", "The remaining notes are on the crystal's structure and ground state.", "In our tests on compounds of Rh, Ir, Pd, Pt or Au with oxygen or a halogen, the gap in r²SCAN was typically 30 to 50% narrower than HSE06's, which may itself be too wide.", "With spin–orbit coupling a gap in r²SCAN is usually too narrow, so it needn't be nearer the real one than the gap without."], "caution": "Some of these results are doubtful; see the notes after them.", "structure": {"cell": {"a": 8.211}, "sites": [["Ba", "8c", 0.25, 0.25, 0.25], ["Pt", "4a", 0, 0, 0], ["Zr", "4b", 0.5, 0.5, 0.5], ["O", "24e", 0.2464, 0, 0]], "relaxed_in": "r²SCAN", "starting_structure": "a calculated one from the Alexandria database"}, "values": {"host_band_gap_eV": 3.31, "stable_charges": [1, 0, -1, -2, -3], "further_charges_may_be_stable": true, "transition_levels": [{"charges": "+1/0", "above_valence_band_eV": 0.93, "below_conduction_band_eV": 2.38}, {"charges": "0/-1", "above_valence_band_eV": 1.99, "below_conduction_band_eV": 1.32}, {"charges": "-1/-2", "above_valence_band_eV": 2.06, "below_conduction_band_eV": 1.25}, {"charges": "-2/-3", "above_valence_band_eV": 2.71, "below_conduction_band_eV": 0.6}], "formation_energy_with_fermi_level_at_valence_band_top_eV": {"+1": 1.43, "0": 2.36, "-1": 4.34, "-2": 6.4, "-3": 9.11}, "formation_energy_with_fermi_level_in_mid_gap_eV": 2.36, "growth_for_these_energies": {"favours_the_defect": "most", "chemical_potentials_from_elements_at_0_K_eV": {"Pt": 0.0, "Zr": -9.24}, "in_equilibrium_with": ["solid Ba₃Pt₂ZrO₉ (structure by analogy)"]}, "opposite_growth": {"chemical_potentials_from_elements_at_0_K_eV": {"Pt": 0.0, "Zr": -9.1}, "in_equilibrium_with": ["solid BaZrO₃ from the Materials Project"], "adds_to_formation_energy_eV": 0.14}, "unpaired_electrons": {"+1": 1, "0": 0, "-1": 1, "-2": 2, "-3": 1}, "capture_of_a_carrier": {"charge_before": -1, "captures": "hole", "zero_phonon_line_eV": 1.99, "relaxation_energy_eV": 0.38, "mean_phonon_energy_meV": 63, "huang_rhys_factor": 6.0, "classical_barrier_to_nonradiative_capture_eV": 1.71, "emission_peak_if_radiative_eV": 1.61, "emission_width_at_300_K_eV": 0.4}}, "ground_state": {"method": "r²SCAN", "program": "our DFT code", "energy_above_hull_meV_per_atom": 0, "magnetic_order": "none"}, "notes_on_the_results": {"notes": ["Charges from +2 to −4 were calculated, in a supercell of 60 atoms whose images lie 10.1 Å apart. There, at one mean-value k-point, away from Γ, VASP relaxed 23 defect structures with PBEsol, and then, with r²SCAN, the best at each charge that the defect held. A relaxation stops, often at its first step in the second functional, once it is predicted to gain under 4 meV more in the first or 8 meV in the second, and that gain is counted. One that runs out of steps may have up to 50 meV left. The size correction (after Kumagai and Oba) uses a static permittivity of 19.7.", "Aligned by the mean electrostatic potential, HSE06's valence-band top lies 0.90 eV below r²SCAN's, and its conduction-band bottom 0.47 eV above r²SCAN's, whose gap is 1.95 eV with the supercell's settings. These values leave out spin–orbit coupling, which narrows the ground state's gap by 0.12 eV. Unless it is said below, a deep level stays put while those edges move, so its depth changes by that edge's shift.", "It isn't clear whether one of its orbitals shifts with a band edge from r²SCAN to HSE06, which leaves its level (−3/−4) unsettled.", "At a charge of 0, it has 6 O at 2.06 Å, where Zr had 6 O at 2.08 Å. At a charge of −1, with one unpaired electron and 43% of the atoms' spin on one Pt, it has 6 O at 2.06 to 2.12 Å, where Zr had 6 O at 2.08 Å. At a charge of +1, with one unpaired electron, it has 6 O at 2.05 Å, where Zr had 6 O at 2.08 Å. At a charge of −2, with two unpaired electrons and 47% of the atoms' spin on one Pt, it has 6 O at 2.12 Å, where Zr had 6 O at 2.08 Å. At a charge of −3, with one unpaired electron and 36% of the atoms' spin on one Pt, it has 6 O at 2.11 to 2.15 Å, where Zr had 6 O at 2.08 Å.", "At a charge of −1 the defect can capture a hole from the valence-band top, which frees 1.99 eV. The atoms then move, by 1.7 amu^½ Å in mass-weighted distance, and give 0.38 eV to phonons, so the emission peaks at 1.61 eV. Of that relaxation, 0.17 eV is the correction for the cell's size, mostly for the ions' polarisation beyond it. The motion and its forces are only those within the cell. By the forces that set off that motion, the phonons' mean energy is 63 meV, and so the Huang–Rhys factor is 6.0. That makes the band 0.36 eV wide at half its height in the cold, and 0.40 eV at 300 K. The two states' parabolas cross 1.7 eV up, which is the classical barrier to capture without light. Any error in HSE06's gap passes into these energies. Stiff modes rule the phonons' mean energy, so the Huang–Rhys factor is a lower bound. This isn't the light of a transition within Pt's own d or f shells, which wasn't calculated. The hole is taken from its band's edge, though by this method it first traps itself in this crystal, by perhaps 0.27 eV, which would lower the zero-phonon line by as much. In our tests in GaN, this method's emission peaks were 0.15 to 0.9 eV too low.", "The energy at a charge of −4 turns on whether one of its orbitals shifts with a band edge from r²SCAN to HSE06, so neither that nor its levels are settled. Whether a charge more negative than −3 is stable isn't known, since that turns on an energy that this method can't give.", "These numbers aren't settled, and are only for information. With the Fermi level at the valence-band top, the formation energy came out at 11.93 eV at a charge of −4. Counted from the valence-band top, the runs put the level (−3/−4) at 2.83 eV.", "With the Fermi level at the valence-band top, the formation energy is 2.60 eV at a charge of +2. By these runs that charge is never stable, and in a larger cell the defect may not keep it.", "O₂ is taken as no richer than at 1000 K and 1 bar, and all else is at 0 K. With the Fermi level less than 0.28 eV below the conduction-band bottom its energy is below zero, so it would form until it had pushed the Fermi level back.", "By this method, but for the move of the valence-band top to HSE06's, the last hole at a charge of +1 is bound hardly more deeply, if at all, than one that traps itself in the perfect crystal, which gains perhaps 0.27 eV with its self-interaction avoided. So it may belong or pass to the host, and that charge may not be stable. The charge −1 is stable by only 0.03 eV, which is within this method's error, so it may not be stable at all. Each charge's spin was chosen at a k-point that splits degenerate levels, and in PBEsol unless another came close there, so a higher one may be the true one. An electron that might trap itself beside it wasn't sought. Only the nearest neighbours are listed, so longer bonds may be left out. In such a compound of Pt, HSE06's gap may be too wide as well as too narrow, and the levels' depths err with it. The edges' error also passes into the formation energies of charged states, and of those with a shallow or localised carrier."], "on_the_method": {"known_error": "This sort of defect wasn't checked systematically, but donors' levels deeper than 0.1 eV were 0.4 eV from measured ones on average, and anion vacancies' 0.6 eV; formation energies were 0.5 eV off for Schottky and Frenkel pairs, nearly all in halides, and a like calculation of neutral oxygen vacancies was 0.8 eV off."}}, "run_times": {"this_property": ["Our DFT code, HSE06 single point (10 atoms, 4×4×4 k-mesh): 10 s on 16 vCPUs (AMD EPYC).", "Our DFT code, r²SCAN single point with band energies (10 atoms, 5×5×5 k-mesh, bands at 4 k-points): 10 s on 4 vCPUs (Intel Xeon).", "Our DFT code, r²SCAN DFPT Γ-point phonons, permittivity and Born charges with their ground state (10 atoms, 5×5×5 k-mesh, further k-points of its own for the field's response): 25 s on 16 vCPUs (AMD EPYC).", "pydefect, finite-size charge corrections, 32 runs: 1 to 5 s each on 4 vCPUs (AMD EPYC), summing to 74 s.", "Its runs, timed or not, include those on the perfect crystal, and any on an element, but not those behind its hull of competing phases."]}}